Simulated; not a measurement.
{"material": "amorphous SiO₂/largely crystalline HfO₂ with an oxide layer of 50% Be and 50% P, at 3.6×10¹⁴ cations/cm²", "family": "thinner and thicker dipole layers between amorphous silica and largely crystalline hafnia", "design": {"dopant": "P", "codopant": "Be", "share": 50, "cations": 4}, "added_cations_1e14_per_cm2": {"Be": 1.81, "P": 1.81}, "method": "Learned potentials made this structure. NEP89 quenched the two films, and PET-MAD relaxed them, and then, with every mass set to 25 u, melted the middle of the stack at 5000 K, held it at 3200 K for 4.5 ps, cooled it to 1400 K in 9 ps and then to 100 K, and relaxed it. r²SCAN at 500 eV (PAW, Γ point, dipole correction) then relaxed it for up to 12 steps, towards 0.12 eV/Å. Atoms tagged 0 stayed where the potentials put them, and those tagged 2 moved as one body. The undoped stacks' and crystalline oxides' values were calculated beforehand in the DFT code, with the same PAW files. A threshold shift is the vacuum step of a blank, which is the same stack with a layer of HfO₂, less this stack's. In trials with P alone, at eight cations a cell, no chain of bonds joined the silica to the hafnia in 3 of 16 cells. The shift of such a cell is that of two separate faces with the oxide between them, and not of a bonded gate stack. The blank's layer has as many cations as this one. What HSE06 adds to the blank is taken from a blank with eight. No cell was tested for whether bonds still join the silica to the hafnia.", "check_against_measurements": "At this dose the method failed its check. With La, Al and Y, mean shifts from the blank were 0.165 V off, where predicting no shift gives 0.166, though the three came out in the measured order. From the stack with no layer, which wasn't the check's zero, they were 0.05 V off. The measured values were interpolated or scaled from other doses, and the other elements and quantities are unchecked at this one. No measured shift was compared for Be. No measured shift was compared for P.", "limits": "There is no silicon channel, gate metal or fixed charge, and the layer was put at the interface by hand. The potentials have no explicit long-range electrostatics. PET-MAD's energies favour large dipoles more than r²SCAN's do, so it probably exaggerates differences between layers. The slab's free faces can set its gap. The melt's height is fixed by an assumed volume for each oxide, which the added thickness mostly repeats.", "note": "This is one small glass. Its step scatters from glass to glass by 0.6 to 1.2 V, depending on the layer, so only the mean of many is a prediction. A state's shares are as the DFT code divides it among the atoms, and another division would give other shares.", "zero_of_the_shifts": "The blank only adds HfO₂ to HfO₂, which should shift nothing, yet its vacuum step lies 0.21 ± 0.05 V from that of the stack with no layer, for an unknown cause. So the zero of these shifts is unsure by about that much, and those from the blank were mostly more negative than the measured ones. This layer's mean shift is negative from the blank and positive from the stack with no layer, so the calculation doesn't show which way it moves a threshold.", "threshold_shift_of_all_cells_V": {"mean": -0.17, "standard_error": 0.089, "cells": 127, "mean_from_the_stack_with_no_layer": 0.041}, "r2SCAN": {"vacuum_step_hafnia_less_silica_eV": -2.073, "slab_gap_eV": 4.227, "highest_filled_state_shares": {"O": 0.95, "Si": 0.03, "Hf": 0.01, "Be": 0.01, "P": 0.0}, "lowest_empty_state_shares": {"O": 0.39, "Si": 0.0, "Hf": 0.61, "Be": 0.01, "P": 0.0}, "threshold_shift_V": 0.901, "largest_force_left_eV_per_angstrom": 0.079, "dopants": {"Be": {"effective_coordination_number": 2.91, "oxygen_bond_angstrom": 1.567, "share_of_its_oxygens_on_Si": 0.33, "share_of_its_oxygens_on_Hf": 0.67}, "P": {"effective_coordination_number": 3.98, "oxygen_bond_angstrom": 1.538, "share_of_its_oxygens_on_Si": 0.25, "share_of_its_oxygens_on_Hf": 0.75}}, "Si_O_Si_bridges": 44, "oxygens_on_one_Si": 8, "O_O_bonds": 0}, "structure_from_the_learned_potentials": {"cell_angstrom": [10.5, 10.5, 28.0], "elements": "O Si O Si O O O Si O O Si Si O O Si Si O Si O Si O O O O O O Si O O Si Si O Si O O O O O O O O O Si O Si Si Si Si O O O O O O O O Si Si O O O O Si Si O O Si O O O O Si O O Hf O Hf O O O O O O O Hf Hf O Hf O O O O O O O O O O O Hf O Hf O O O Hf Hf O Hf O Hf O O O O Hf O O O O O Hf Hf Hf O Hf O Hf O O O O O Hf Hf O Hf Hf Hf O Hf O Hf O Be O O O P O O P Be O O", "tags": "10011010111001110001011000111001110010000001100101111000100010110011111012112111111111122212211122222221211122212221212122211111222121122221112211111111111", "positions_angstrom": [[5.414, 0.966, 12.354], [8.084, 5.656, 6.745], [2.458, 1.23, 7.941], [0.92, 1.566, 12.035], [4.358, 6.153, 10.033], [4.621, 7.228, 5.65], [2.559, 3.17, 9.943], [8.967, 0.831, 7.33], [4.064, 7.108, 12.346], [5.949, 9.914, 14.539], [3.048, 3.511, 11.443], [7.81, 8.662, 6.947], [7.625, 8.585, 8.58], [5.768, 8.216, 10.618], [2.54, 6.538, 12.184], [6.609, 9.215, 9.7], [8.011, 5.58, 8.374], [2.859, 3.557, 5.912], [8.404, 7.239, 6.418], [8.069, 6.073, 11.843], [5.014, 1.647, 7.388], [8.406, 7.223, 10.677], [1.07, 0.398, 13.206], [6.356, 9.006, 6.315], [0.539, 3.223, 8.11], [4.599, 8.04, 8.114], [5.851, 2.298, 11.498], [8.783, 4.937, 10.833], [6.431, 5.988, 11.886], [5.016, 5.669, 6.064], [3.93, 6.607, 8.54], [7.408, 10.185, 10.713], [1.244, 7.387, 9.406], [2.553, 4.95, 11.918], [9.648, 1.973, 6.381], [4.716, 5.544, 7.642], [1.038, 0.879, 10.566], [10.43, 6.488, 9.098], [6.643, 5.344, 5.98], [5.637, 10.237, 8.903], [2.336, 6.854, 8.298], [2.965, 3.714, 7.524], [6.07, 1.26, 8.535], [7.291, 2.814, 12.062], [5.216, 6.85, 11.237], [10.417, 3.417, 6.591], [4.815, 8.59, 6.584], [8.396, 9.84, 11.949], [9.85, 0.458, 8.624], [9.807, 9.66, 11.136], [8.44, 0.632, 12.955], [2.24, 2.433, 12.339], [1.752, 7.218, 10.937], [3.967, 4.629, 5.317], [7.546, 1.38, 7.888], [0.984, 8.976, 9.189], [5.075, 0.623, 13.912], [3.644, 0.997, 6.799], [3.87, 9.921, 6.369], [9.304, 4.615, 6.36], [4.641, 3.376, 11.692], [1.226, 3.705, 5.609], [8.953, 6.053, 9.623], [8.574, 2.243, 12.896], [8.76, 9.914, 6.542], [3.258, 1.998, 5.553], [0.133, 10.214, 9.839], [8.505, 2.887, 14.387], [5.954, 2.124, 9.892], [10.063, 2.436, 12.23], [5.13, 2.027, 14.728], [2.073, 2.758, 8.476], [9.915, 9.818, 17.111], [3.151, 9.027, 20.861], [8.417, 3.392, 16.257], [3.452, 0.208, 14.004], [1.399, 7.912, 21.146], [1.91, 5.043, 17.669], [1.22, 7.555, 18.956], [8.716, 5.305, 16.44], [7.884, 8.699, 12.94], [8.748, 6.06, 13.301], [10.082, 2.422, 16.905], [6.243, 4.964, 15.806], [3.01, 1.188, 18.587], [8.142, 8.864, 17.531], [6.314, 9.951, 17.53], [10.15, 10.5, 22.249], [8.398, 4.097, 22.675], [4.897, 4.096, 22.683], [1.851, 6.818, 13.612], [8.401, 1.291, 22.624], [1.402, 9.351, 22.673], [4.505, 7.898, 18.906], [4.723, 5.418, 17.619], [0.386, 7.381, 16.047], [10.149, 9.027, 20.86], [8.398, 9.349, 22.675], [4.899, 6.54, 22.626], [3.151, 5.247, 22.251], [10.146, 1.25, 20.665], [3.151, 10.496, 22.252], [1.396, 6.541, 22.618], [6.686, 2.568, 16.938], [1.395, 1.292, 22.622], [10.066, 1.038, 18.528], [1.31, 9.015, 17.153], [8.081, 8.252, 15.499], [6.65, 10.498, 22.252], [3.152, 3.777, 20.86], [8.398, 2.661, 21.149], [1.589, 9.774, 15.306], [6.645, 3.778, 20.862], [3.151, 1.25, 20.669], [4.9, 9.348, 22.679], [1.466, 3.357, 16.59], [6.644, 6.501, 20.67], [2.823, 7.53, 16.88], [6.647, 9.029, 20.859], [1.304, 10.406, 18.673], [10.149, 6.499, 20.665], [8.398, 7.912, 21.149], [6.648, 5.246, 22.253], [2.029, 6.108, 15.429], [3.329, 2.544, 17.126], [9.263, 6.621, 15.136], [4.983, 7.154, 15.737], [4.771, 8.722, 17.144], [1.402, 4.099, 22.675], [3.151, 6.5, 20.668], [4.903, 1.291, 22.628], [8.423, 2.456, 18.994], [8.401, 6.538, 22.619], [4.798, 3.387, 16.057], [3.04, 6.371, 18.567], [10.15, 3.775, 20.86], [4.899, 7.91, 21.15], [1.401, 2.661, 21.148], [10.15, 5.247, 22.248], [8.875, 7.674, 18.914], [6.772, 1.297, 18.57], [8.331, 10.458, 18.849], [4.898, 2.66, 21.152], [6.648, 1.252, 20.668], [10.23, 7.066, 19.211], [1.766, 1.777, 15.184], [1.361, 2.424, 18.86], [0.596, 4.728, 15.361], [5.736, 6.152, 16.647], [3.376, 10.109, 17.32], [3.25, 4.473, 15.376], [1.991, 0.466, 14.463], [7.235, 9.019, 14.291], [6.662, 7.078, 17.437], [4.902, 1.929, 19.06]]}, "structure_after_r2SCAN": {"cell_angstrom": [10.5, 10.5, 28.0], "elements": "O Si O Si O O O Si O O Si Si O O Si Si O Si O Si O O O O O O Si O O Si Si O Si O O O O O O O O O Si O Si Si Si Si O O O O O O O O Si Si O O O O Si Si O O Si O O O O Si O O Hf O Hf O O O O O O O Hf Hf O Hf O O O O O O O O O O O Hf O Hf O O O Hf Hf O Hf O Hf O O O O Hf O O O O O Hf Hf Hf O Hf O Hf O O O O O Hf Hf O Hf Hf Hf O Hf O Hf O Be O O O P O O P Be O O", "tags": "10011010111001110001011000111001110010000001100101111000100010110011111012112111111111122212211122222221211122212221212122211111222121122221112211111111111", "positions_angstrom": [[5.338, 0.734, 12.209], [8.084, 5.656, 6.745], [2.458, 1.23, 7.941], [0.812, 1.552, 12.008], [4.348, 6.142, 10.023], [4.621, 7.228, 5.65], [2.564, 3.123, 9.948], [8.967, 0.831, 7.33], [4.073, 7.106, 12.324], [5.836, 9.603, 14.386], [3.006, 3.448, 11.462], [7.81, 8.662, 6.947], [7.625, 8.585, 8.58], [5.782, 8.198, 10.611], [2.562, 6.522, 12.116], [6.607, 9.212, 9.692], [8.011, 5.58, 8.374], [2.859, 3.557, 5.912], [8.404, 7.239, 6.418], [8.032, 5.95, 11.787], [5.014, 1.647, 7.388], [8.406, 7.14, 10.676], [0.986, 0.27, 13.046], [6.356, 9.006, 6.315], [0.539, 3.223, 8.11], [4.599, 8.04, 8.114], [5.785, 2.152, 11.498], [8.78, 4.844, 10.774], [6.397, 5.899, 11.822], [5.016, 5.669, 6.064], [3.93, 6.607, 8.54], [7.419, 10.169, 10.705], [1.24, 7.391, 9.384], [2.603, 4.934, 11.867], [9.648, 1.973, 6.381], [4.716, 5.544, 7.642], [0.967, 0.923, 10.524], [10.43, 6.488, 9.098], [6.643, 5.344, 5.98], [5.637, 10.237, 8.903], [2.336, 6.854, 8.298], [2.965, 3.714, 7.524], [6.07, 1.26, 8.535], [7.189, 2.652, 12.148], [5.221, 6.831, 11.213], [10.417, 3.417, 6.591], [4.815, 8.59, 6.584], [8.392, 9.747, 11.931], [9.85, 0.458, 8.624], [9.803, 9.613, 11.112], [8.398, 0.479, 13.015], [2.092, 2.458, 12.361], [1.767, 7.217, 10.901], [3.967, 4.629, 5.317], [7.546, 1.38, 7.888], [0.984, 8.976, 9.189], [4.97, 0.313, 13.739], [3.644, 0.997, 6.799], [3.87, 9.921, 6.369], [9.304, 4.615, 6.36], [4.571, 3.207, 11.77], [1.226, 3.705, 5.609], [8.97, 6.005, 9.612], [8.47, 2.095, 12.988], [8.76, 9.914, 6.542], [3.258, 1.998, 5.553], [0.117, 10.203, 9.827], [8.364, 2.713, 14.481], [5.938, 2.119, 9.891], [9.938, 2.356, 12.295], [4.969, 1.708, 14.567], [2.073, 2.758, 8.476], [9.785, 9.587, 16.876], [2.99, 8.752, 20.588], [8.245, 3.124, 16.4], [3.35, -0.115, 13.785], [1.238, 7.638, 20.874], [1.766, 4.822, 17.412], [1.064, 7.295, 18.704], [8.605, 5.016, 16.555], [7.868, 8.543, 12.829], [8.655, 5.836, 13.258], [10.025, 2.161, 16.686], [6.154, 4.732, 15.584], [2.875, 0.96, 18.313], [8.01, 8.621, 17.291], [6.173, 9.693, 17.292], [9.988, 10.224, 21.977], [8.237, 3.822, 22.403], [4.736, 3.822, 22.41], [1.811, 6.769, 13.516], [8.24, 1.016, 22.352], [1.24, 9.076, 22.4], [4.355, 7.66, 18.65], [4.562, 5.175, 17.342], [0.258, 7.125, 15.931], [9.987, 8.752, 20.587], [8.236, 9.074, 22.403], [4.737, 6.265, 22.353], [2.989, 4.972, 21.979], [9.985, 0.975, 20.392], [2.99, 10.221, 21.979], [1.235, 6.266, 22.346], [6.399, 2.325, 16.768], [1.234, 1.018, 22.349], [9.951, 0.762, 18.254], [1.17, 8.768, 16.921], [8.003, 7.926, 15.344], [6.488, 10.222, 21.979], [2.99, 3.502, 20.588], [8.236, 2.386, 20.877], [1.459, 9.472, 15.056], [6.484, 3.503, 20.589], [2.99, 0.975, 20.397], [4.738, 9.073, 22.406], [1.339, 3.14, 16.327], [6.482, 6.226, 20.397], [2.714, 7.307, 16.651], [6.485, 8.754, 20.587], [1.181, 10.161, 18.428], [9.987, 6.224, 20.392], [8.236, 7.637, 20.876], [6.486, 4.971, 21.981], [1.927, 5.902, 15.239], [3.222, 2.414, 16.951], [9.204, 6.181, 15.11], [4.83, 6.88, 15.453], [4.632, 8.468, 16.861], [1.24, 3.824, 22.402], [2.989, 6.225, 20.395], [4.741, 1.016, 22.355], [8.251, 2.245, 18.598], [8.239, 6.263, 22.347], [4.654, 3.164, 15.783], [2.908, 6.13, 18.32], [9.989, 3.5, 20.588], [4.738, 7.635, 20.878], [1.239, 2.386, 20.875], [9.989, 4.972, 21.976], [8.727, 7.42, 18.658], [6.576, 0.992, 18.304], [8.198, 10.231, 18.611], [4.737, 2.385, 20.879], [6.486, 0.977, 20.395], [10.077, 6.787, 18.937], [1.757, 1.461, 15.088], [1.223, 2.172, 18.638], [0.399, 4.59, 15.139], [5.591, 5.912, 16.387], [3.265, 9.883, 17.058], [3.054, 4.215, 15.102], [1.911, 0.188, 14.281], [7.174, 8.728, 14.163], [6.46, 6.868, 17.202], [4.74, 1.642, 18.837]]}, "run_times": ["melt and quench of 2 cells with the learned potential PET-MAD, 64 runs (155 atoms): 3,953 to 5,178 s each on 4 vCPUs (AMD EPYC).", "r²SCAN relaxation, 128 runs (155 atoms): 99 to 904 s each on 16 vCPUs (AMD EPYC, Intel Xeon).", "HSE06 single point, 3 runs (155 atoms): 358 to 512 s each on 16 vCPUs (AMD EPYC)."]}